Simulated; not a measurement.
{"formula": "K2TiF6", "space_group": "P6_3mc", "property": "Seebeck coefficient against doping and temperature", "of": {"carriers": "electrons"}, "method": {"name": "Boltzmann equation at a constant relaxation time, on HSE06's bands with spin–orbit coupling", "program": "The DFT code and BoltzTraP2 26.3.1", "known_error": "In our only tests with gaps over 1 eV in r²SCAN, on three oxides and TiCoSb, whose gaps reach 2.2 eV, it fell short of all 14 measured coefficients, typically by a third. Our tests had bands that were fitted to HSE06's levels at fewer k-points. Our checks add no k-points between the lines that a note describes, so a value can occasionally be off by several times what they show, above all where many bands cross near an edge, as in a supercell."}, "notes": ["Each mass is that of one parabolic band with as many electrons and the same conductivity or Seebeck coefficient.", "The values without an axis are for grains of all orientations side by side.", "While one sign of carrier conducts, the coefficient depends on how the relaxation time changes with energy, and not on its length. The second set of values has scattering in proportion to the density of states, which in doped crystals missed measurements by more, nearly always falling short, and sometimes had the wrong sign.", "Doping only moves the Fermi level in the static crystal's bands, which is crude at 10²¹ per cm³. Phonon drag and polarons are left out, and whether the crystal can be so doped or so heated isn't calculated.", "The remaining notes are on the crystal's structure and ground state.", "The gap of a halide in r²SCAN is typically 25 to 35% too narrow, by our tests."], "caution": "Some of these results are doubtful; see the notes after them.", "values": {"net_doping_per_cm3": [1e+18, 1e+19, 1e+20, 1e+21], "seebeck_coefficient_microvolt_per_K": {"300 K": [-910, -711, -513, -313], "600 K": [-922, -724, -525, -325], "900 K": [-924, -725, -527, -327]}, "seebeck_coefficient_with_scattering_by_density_of_states_microvolt_per_K": {"300 K": [-906, -708, -509, -311], "600 K": [-923, -725, -526, -326], "900 K": [-925, -727, -528, -328]}, "seebeck_coefficient_by_axis_microvolt_per_K": {"a": {"300 K": [-910, -712, -513, -314], "600 K": [-922, -723, -525, -325], "900 K": [-924, -725, -526, -326]}, "c": {"300 K": [null, null, null, null], "600 K": [null, null, null, null], "900 K": [null, null, null, null]}}, "conductivity_over_relaxation_time_1e18_per_ohm_m_s": {"300 K": [0.00053, 0.0053, 0.053, 0.52], "600 K": [0.00033, 0.0033, 0.033, 0.32], "900 K": [0.00023, 0.0023, 0.023, 0.23]}, "conductivity_over_relaxation_time_by_axis_1e18_per_ohm_m_s": {"a": {"300 K": [0.00075, 0.0075, 0.074, 0.73], "600 K": [0.00047, 0.0047, 0.047, 0.46], "900 K": [0.00033, 0.0033, 0.033, 0.33]}, "c": {"300 K": [null, null, null, null], "600 K": [null, null, null, null], "900 K": [null, null, null, null]}}, "fermi_level_above_the_conduction_band_bottom_eV": {"300 K": [-0.23, -0.17, -0.11, -0.05], "600 K": [-0.5, -0.38, -0.26, -0.14], "900 K": [-0.77, -0.59, -0.41, -0.23]}, "conductivity_mass_in_electron_masses": {"300 K": [54, 54, 54, 55], "600 K": [86, 86, 86, 87], "900 K": [120, 120, 120, 120]}, "seebeck_mass_in_electron_masses": {"300 K": [25, 25, 25, 24], "600 K": [14, 14, 14, 13], "900 K": [9.3, 9.3, 9.3, 9.1]}, "highest_power_factor_over_relaxation_time_1e10_W_per_m_K2_s": {"300 K": 5.1, "600 K": 3.4, "900 K": 2.5}, "doping_at_that_power_factor_per_cm3": {"300 K": 1e+21, "600 K": 1e+21, "900 K": 1e+21}, "seebeck_coefficient_at_that_power_factor_microvolt_per_K": {"300 K": -313, "600 K": -325, "900 K": -327}, "gap_of_these_bands_eV": 7.19}, "structure": {"cell": {"a": 5.784, "c": 9.248}, "sites": [["K", "2a", 0, 0, 0], ["K", "2b", "1/3", "2/3", 0.2263], ["Ti", "2b", "1/3", "2/3", 0.8389], ["F", "6c", 0.1758, 0.8242, 0.731], ["F", "6c", 0.4837, 0.5163, 0.9595]], "relaxed_in": "r²SCAN", "starting_structure": "a calculated one from the Materials Cloud three-dimensional crystals database, as copied in the data set Massive Atomic Diversity"}, "ground_state": {"method": "r²SCAN", "program": "dft", "energy_above_hull_meV_per_atom": 11, "magnetic_order": "none"}, "notes_on_the_results": {"notes": ["The electrons are so heavy that they may hop rather than move in bands, which the calculation assumes.", "HSE06's levels were calculated at every k-point. A rough fit to them, from r²SCAN's bands, served only to choose the first of those k-points.", "The bands have a gap of 7.19 eV, against a gap of 5.52 eV in r²SCAN with spin–orbit coupling.", "Within 0.3 eV of their bottom, the conduction bands have minima at Γ (one valley), at L (one valley, 0.01 eV higher), at A (one valley, shared by 2 bands, 0.02 eV higher), at Γ (one valley, 0.04 eV higher) and further off at other points. Valleys with a barrier of under 15 meV between them count as one. Where two bands cross, the interpolation can make the crossing look like a valley.", "The sums count the calculated bands' states within 1.2 eV of the band edges, with BoltzTraP2's limit on the Fermi function's argument (fd._FD_XMAX) set to 60. For the second set, our script finds the mean squared velocity at each energy in bins of 0.005 meV, on up to eight randomly shifted k-meshes.", "BoltzTraP2 interpolated the bands from 72 k-points that symmetry leaves distinct, and misses further points near the edges by about 1 meV. The crystal's lattice planes lie up to 9.2 Å apart, so each k-point near a band edge was put on a line of 16 across the zone, at right angles to those planes. As a check, the sums were repeated with lines of half as many, and with a Fourier series that is smoother from one line to the next, each time with other random shifts. That changes the given tables of Seebeck coefficients and conductivities by 1% or less, with a coefficient's size taken as at least 86 μV/K and at most 500. Any that it changes by over 5%, or doesn't give, is null, as is an axis's coefficient wherever its conductivity is. So is any mass or power factor that rests on one, or itself changes by over 10%, or whose best doping isn't settled.", "The highest power factor is sought among the dopings of 10¹⁷ to 10²¹ per cm³ that give the coefficient the carriers' own sign, and leave the Fermi level within 0.5 eV of the gap. At 300, 600 and 900 K it is still rising at one of those limits.", "The remaining notes are on the crystal's structure and ground state.", "The crystal lies 11 meV per atom above another structure of this formula, a measured one (COD 2310962) in space group P-3m1."]}, "run_times": {"this_property": ["r²SCAN+SOC single point with band energies, 3 runs (18 atoms, 48 k-points): from 13 s (bands at 6 k-points) to 30 s (bands at 24 k-points) on 16 vCPUs (Intel Xeon), summing to 66 s.", "Gaussian-process model of a hybrid's correction to the bands, 3 runs: 1 s each on 4 vCPUs (AMD EPYC), summing to 3 s.", "HSE06+SOC single point with band energies, 2 runs (18 atoms, 18 k-points, light settings): 3.2 min (bands at 4 k-points) and 3.8 min (bands at 18 k-points) on 16 vCPUs.", "HSE06+SOC single point with band energies, 2 runs (18 atoms, 18 k-points, bands at 48 k-points, light settings): 14 to 19 min each on 16 vCPUs (Intel Xeon).", "BoltzTraP2, band interpolation and Boltzmann transport, 3 runs (18 atoms, 48 bands): from 77 s to 89 s (both of those: 72 irreducible k-points) on 4 vCPUs (AMD EPYC), summing to 4.2 min.", "BoltzTraP2, band interpolation and search for valleys (18 atoms, 48 bands, 24 irreducible k-points): 4 s on 4 vCPUs (AMD EPYC).", "Together these used 11 vCPU-hours."]}}